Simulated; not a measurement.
{"formula": "La3SnSi", "space_group": "Cmmm", "property": "altermagnetism and spin splitting", "method": {"name": "r²SCAN", "program": "dft", "known_error": "Its classing of a given order agreed with a second analysis for all 137 antiferromagnets in our tests, so it is as sure as the calculated order and structure."}, "notes": ["The values leave out spin–orbit coupling."], "caution": "The crystal's structure or ground state is in some doubt; see the notes after the results.", "values": {"is_altermagnet": false, "largest_spin_moment_within_a_sphere_μB": 0.12}, "structure": {"cell": {"a": 11.371, "b": 12.159, "c": 4.517}, "sites": [["La", "4e", 0.25, 0.25, 0], ["La", "4h", 0.1861, 0, 0.5], ["La", "4j", 0, 0.3396, 0.5], ["Sn", "4i", 0, 0.1246, 0], ["Si", "4g", 0.3923, 0, 0]], "relaxed_in": "r²SCAN", "starting_structure": "a calculated one, made by putting other elements into a structure from the Materials Project or the Crystallography Open Database and relaxing it with the learned potential PET-OMat"}, "ground_state": {"method": "r²SCAN", "program": "dft", "energy_above_hull_meV_per_atom": 57, "magnetic_order": "antiferromagnetic"}, "notes_on_the_results": {"notes": ["In the calculated order, spins are opposed in all of the La2–La2 pairs at 4.23 Å and in none at 4.52 Å. An element's sites are numbered as they come in the structure. The real crystal's pattern can be another.", "It isn't an altermagnet, since an inversion takes one spin's atoms to the other's, which makes the two spins' bands the same at every k-point. None of the orders that were searched is one.", "The remaining notes are on the crystal's structure and ground state.", "Only some starts reach its moments, and DFT often gives such a metal moments that the real one lacks, so this one's may not be real."]}}